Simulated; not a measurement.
{"formula": "Cs3LaNp2Se6", "space_group": "C2/m", "property": "magnetic ordering temperature, exchange couplings and magnons", "method": {"name": "r²SCAN+rVV10 fit to collinear orders' energies, with a classical Monte Carlo", "program": "The DFT code and UppASD 6.0.2", "known_error": "Our tests had too few crystals with such spins to give its error."}, "notes": ["These values belong to the calculated collinear order, which may well not be the real one, and another order would have others.", "The couplings are from the energies of collinear orders, with the relaxed crystal held. 16 runs were made, in cells of up to 24 atoms. The k-meshes have 24 to 48 points.", "The Curie–Weiss temperature is much rougher than an ordering temperature, and can have the wrong sign where couplings compete.", "With the same couplings, quantum spins S would have mean-field and Curie–Weiss temperatures (S + 1)/S times as large as these classical ones.", "The remaining notes are on the crystal's structure and ground state.", "A partly filled 5f shell has several states in r²SCAN, and a calculation can end in one that is up to 0.1 eV per atom above the lowest, with another gap and another ranking of the magnetic orders.", "The ground state's moments on neptunium are the spins alone, without the orbital moments that spin–orbit coupling brings. The real moments on neptunium, and their order, may be quite different, or they may vanish.", "r²SCAN puts the filled 5f levels of neptunium too high and the empty ones too low, so the real gap may be much wider than r²SCAN's.", "With spin–orbit coupling a gap in r²SCAN+rVV10 is usually too narrow, so it needn't be nearer the real one than the gap without.", "r²SCAN+rVV10 can choose the wrong magnetic order, or give one to a crystal that really has none."], "caution": "Some of these results are doubtful; see the notes after them.", "structure": {"cell": {"a": 7.595, "b": 13.156, "c": 8.681, "beta": 106.96}, "sites": [["Cs", "2a", 0, 0, 0], ["Cs", "4g", 0, 0.3347, 0], ["La", "2d", 0, 0.5, 0.5], ["Np", "4h", 0, 0.1668, 0.5], ["Se", "4i", 0.2248, 0, 0.6902], ["Se", "8j", 0.233, 0.3307, 0.6909]], "relaxed_in": "r²SCAN+rVV10", "starting_structure": "a calculated one from the Alexandria database"}, "values": {"curie_temperature_K": null}, "ground_state": {"method": "r²SCAN+rVV10", "program": "dft", "energy_above_hull_meV_per_atom": 1, "magnetic_order": "ferromagnetic", "kind_of_order_is_decided_in_this_method": false}, "notes_on_the_results": {"notes": ["Because of the f moments of Np, none of the figures below is given as a value.", "They are fitted to E = −Σ J e·e over pairs of unit vectors, so a positive J favours parallel spins. There are 7 couplings, out to 8.8 Å, which take in those of longer bonds. Of the couplings, 2 are too small to tell from none, and taken as none. The fit has no separate term for one bond within that reach, at 8.77 Å, so its coupling is either missing or taken in by others. The fit misses the energies by 0.60 meV per spin, where those energies span 210 meV per spin. The spins are Np 4.0 μB, by the orders' net moments. Spin–orbit coupling is left out, and the functional describes the f moments of Np badly, so what follows may be far from the truth.", "The chief couplings in meV, each with the first atom's number of such neighbours: Np–Np +52.6 (2 at 4.39 Å), −50.6 (1 at 4.39 Å), −26.1 (2 at 7.60 Å), +25.5 (4 at 7.60 Å), −49.6 (1 at 8.77 Å).", "All of one atom's couplings add up to: Np +54.7 meV.", "Cooled in UppASD, the model ends in a spiral or canted state, 49 meV per spin below this order. That gain is 64.1% of the cooled state's energy. In that state the Np–Np pairs at 4.39 Å that are parallel in this order have a mean cosine of −0.33, and the Np–Np pairs at 7.60 Å that are parallel in this order have a mean cosine of −0.33.", "In a classical Monte Carlo (UppASD) the cooled state orders at 240 K, against 590 K in mean field. That state isn't the collinear order that was calculated. In one direction its order has next to no stiffness, since its layers or chains are hardly coupled or since couplings cancel, and a lone layer or chain of such spins never quite orders. So the Monte Carlo's figure is only an estimate: the temperature at which the order spreads across the finite sample that was simulated, or across one of its layers. Whether and where the real crystal orders would depend on its anisotropy and on quantum fluctuations, which are left out. The Curie–Weiss temperature is +212 K for these classical spins.", "The fit has strong couplings of opposite signs at about 7.6 Å. They may stand in for a longer bond that it lacks, in which case its ordering temperature and magnons may be far off.", "The remaining notes are on the crystal's structure and ground state.", "The magnetic order is undecided, since the lowest states are too close to rank with confidence.", "The gap depends on the order: in r²SCAN+rVV10 and on the same k-points, another state, with opposed spins and no net moment, has a gap that is 0.12 eV wider."]}, "run_times": {"this_property": ["r²SCAN+rVV10 single point, 16 runs (spin-polarised): from 52 s (12 atoms, 48 k-points) to 23 min (24 atoms, 24 k-points) on 16 vCPUs (Intel Xeon), summing to 87 min.", "UppASD, classical Heisenberg Monte Carlo temperature scan with the model's ground state (2 spins and 10 couplings per cell, supercells of some thousands of spins): 1.8 min on 16 vCPUs (Intel Xeon).", "Together these used 24 vCPU-hours."]}}